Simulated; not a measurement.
{"material": "amorphous Si₆₀B₄₀ at 2.215 g/cm³", "nominal_atomic_percent": {"B": 40.0, "Si": 60.0}, "how_its_cells_were_made": "Learned potentials (NEPs) cooled 6 melts of about 100 atoms (starting temperature 2300 to 2600 K) at 4.9 to 5.7 K/ps, at the stated density. Of several coolings of each, the amorphous one of lowest energy was annealed by the learned potential PET-MAD. The amorphous ones were 6 from NEP89. VASP, in r²SCAN+rVV10 without spin, then relaxed each glass's atoms at 0 K. Springs hindered gas molecules from forming while it was hot. The density is an input. So fast a quench leaves far more dangling bonds than a real film has, and the composition may really crystallise or unmix.", "cell": "Number 1 of 6. One cell's values scatter about the glass's.", "atoms_in_the_cell": {"B": 40, "Si": 60}, "structure": {"method": "A learned potential's quench, last relaxed in r²SCAN+rVV10 by our DFT code.", "cubic_cell_side_angstrom": 11.665, "positions_angstrom": {"B": [[3.04, 6.63, 6.26], [8.19, 1.16, 9.58], [9.64, 2.17, 9.97], [10.62, 2.73, 11.31], [0.48, 5.22, 6.29], [10.15, 11.63, 6.04], [2.55, 4.75, 8.48], [8.17, 3.03, 9.46], [10.29, 4.91, 3.5], [6.99, 2.15, 8.41], [7.76, 0.59, 7.83], [1.51, 3.9, 1.79], [4.2, 5.05, 6.07], [1.15, 10.07, 6.5], [0.0, 5.9, 0.42], [3.84, 5.73, 7.68], [1.23, 4.63, 0.17], [1.68, 3.83, 7.04], [11.18, 4.49, 11.2], [3.03, 3.73, 5.74], [2.3, 6.44, 8.16], [7.71, 2.06, 6.75], [0.46, 9.35, 4.95], [4.65, 5.19, 11.02], [2.94, 10.04, 6.54], [1.28, 5.66, 1.51], [5.8, 4.11, 0.07], [0.91, 5.29, 7.98], [9.64, 3.51, 8.65], [8.03, 3.56, 7.8], [3.0, 5.29, 4.86], [8.85, 4.64, 2.63], [3.73, 3.99, 7.4], [4.59, 3.51, 10.62], [1.16, 6.72, 6.88], [9.88, 11.56, 2.96], [1.58, 6.21, 5.24], [1.81, 10.53, 5.11], [8.99, 1.0, 6.46], [1.48, 4.38, 5.14]], "Si": [[8.16, 7.55, 6.53], [4.02, 8.42, 5.94], [9.83, 10.48, 1.23], [2.79, 4.48, 10.47], [0.91, 11.17, 10.08], [6.48, 10.76, 7.1], [7.35, 5.43, 7.32], [4.96, 2.82, 8.69], [0.06, 8.42, 6.89], [4.25, 11.51, 6.89], [1.83, 9.74, 8.38], [9.36, 8.19, 2.25], [7.92, 6.36, 1.9], [6.13, 5.32, 5.31], [11.15, 6.49, 2.55], [2.02, 7.78, 9.66], [8.69, 8.62, 4.48], [10.35, 10.28, 4.53], [9.68, 2.94, 6.73], [10.43, 4.75, 5.42], [10.87, 5.04, 9.23], [4.53, 10.89, 2.61], [1.07, 7.68, 3.89], [9.63, 11.19, 8.01], [6.06, 8.44, 7.24], [11.12, 1.07, 9.12], [5.54, 4.3, 2.03], [3.87, 5.74, 3.06], [0.32, 9.83, 0.28], [3.41, 8.32, 11.59], [7.19, 3.91, 3.66], [9.76, 7.21, 9.79], [7.64, 4.24, 10.96], [3.33, 3.24, 2.32], [7.91, 0.31, 3.33], [0.04, 7.64, 11.02], [1.21, 1.94, 7.71], [0.31, 3.64, 3.51], [9.64, 8.74, 7.96], [11.34, 1.25, 3.31], [0.48, 0.36, 6.14], [2.69, 10.54, 0.77], [6.01, 6.79, 3.4], [9.41, 3.96, 0.75], [2.66, 0.93, 11.08], [8.03, 0.04, 11.38], [7.75, 6.59, 11.14], [3.3, 1.19, 8.67], [6.35, 0.5, 1.4], [5.39, 7.03, 10.83], [2.51, 7.2, 1.94], [4.91, 0.7, 4.7], [0.83, 2.55, 0.31], [6.97, 10.23, 4.71], [5.51, 6.5, 8.52], [3.29, 2.25, 4.41], [5.14, 8.98, 3.88], [4.68, 2.21, 0.58], [6.99, 1.87, 4.82], [1.76, 0.51, 4.02]]}}, "density": {"method": "It's an input.", "g_per_cm3": 2.21}, "pressure": {"method": "The static pressure at that density, in r²SCAN+rVV10 by our DFT code.", "known_error": "It was within 1.5 GPa of VASP's in 19 films. It depends on the quench, and isn't a prediction of a deposited film's stress.", "gpa": -4.7}, "thermal_conductivity": {"method": "Calculated by the harmonic theory of Allen and Feldman, in r²SCAN+rVV10 without spin, by our plane-wave PAW DFT code. That relaxed the cell's atoms again at its volume, to 0.003 eV/Å, and found its force constants by perturbation theory, at 500 eV and the k-point (¼, ¼, ¼). They were interpolated to 4×4×4 wavevectors. The long-ranged forces of the Born charges are left out in this cell, where the filled and empty levels at that k-point, which may be a defect's, lie within 0.5 eV, and the levels there are smeared by 0.05 eV. A mode's diffusivity sums its couplings to the others by the heat flux, and we gave that sum's delta function a Gaussian's standard deviation of 1.2 meV, which is four spacings of the lower half of the modes. The modes have Bose–Einstein statistics, and the structure is frozen at every temperature. Anharmonicity, the long free paths of sound waves, any electrons' heat and a film's interfaces are left out.", "known_error": "It failed its check, and can read far too low. For 17 films of silicon nitride, silicon and carbon at room temperature, it gave a median 0.7 of the measured value, and 0.4 to 1.0 for eight in ten. It told them apart no better than one constant does. Hydrogenated silicon came out at a third of the measured value, and a bulk diamond-like carbon at under a tenth. Three carbon films read 0.8 to 1.5 at room temperature, and 0.4 to 0.9 at 100 K.", "cautions": ["Some of these results are doubtful; see the notes after them."], "at_300_k_w_per_m_k": 0.692, "along_x_y_and_z_at_300_k_w_per_m_k": [0.728, 0.664, 0.683], "by_temperature_w_per_m_k": {"100 K": 0.395, "150 K": 0.533, "200 K": 0.614, "250 K": 0.661, "300 K": 0.692, "400 K": 0.725, "500 K": 0.742, "600 K": 0.752}, "notes_on_the_results": {"cautions": ["In this cell, halving or doubling the Gaussian changes the value at 100 K by 17%."]}}, "run_times": ["r²SCAN+rVV10 relaxation, perturbation theory and Allen–Feldman sums in our DFT code (100 atoms): 541 s on 16 vCPUs (AMD EPYC)."]}